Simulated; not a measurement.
{"formula": "MgPd7Cu4", "space_group": "P-1", "property": "barrier to an atom's migration", "of": {"atom": "Pd", "mechanism": "interstitial", "path": "the easiest"}, "method": {"name": "a search for hops in the learned potential PET-MAD, which gave no path to be calculated in r²SCAN", "program": "UPET 0.3.1 and ASE 3.30", "known_error": "For self-interstitials in our tests, plain r²SCAN was within 0.06 eV of the measured barrier in four pure metals, and 0.8 eV above it in platinum."}, "notes": ["The search ran in the learned potential PET-MAD, in a supercell of 72 atoms that repeats every 10.2 Å, with the crystal's lattice held. The interstitial and its saddles were then relaxed again in a cell of 288 atoms (15.2 Å), whose energies are given.", "Within one search, any second potential only recalculates the energies, with no atom moved, and its figures aren't given here."], "structure": {"cell": {"a": 4.722, "b": 5.367, "c": 7.143, "alpha": 76.92, "beta": 72.07, "gamma": 88.86}, "sites": [["Mg", "1a", 0, 0, 0], ["Pd", "1c", 0, 0.5, 0], ["Pd", "2i", 0.1694, 0.9182, 0.3397], ["Pd", "2i", 0.3242, 0.3333, 0.6609], ["Pd", "2i", 0.4941, 0.7488, 0.9969], ["Cu", "2i", 0.1674, 0.4176, 0.3315], ["Cu", "2i", 0.3417, 0.8286, 0.6612]], "relaxed_in": "r²SCAN", "starting_structure": "a calculated one from the Alexandria database"}, "values": {"barrier_eV": null}, "ground_state": {"method": "r²SCAN", "program": "dft", "energy_above_hull_meV_per_atom": 39, "magnetic_order": "none"}, "notes_on_the_results": {"notes": ["No barrier is given, since in the learned potential PET-MAD the extra Pd takes a site of Cu and pushes that atom out, which would then move on in its place.", "The interstitial can rest in several forms. Form A is at (0.69, 0.20, 0.31), with 3 Cu at 2.40 to 2.68 Å, 8 Pd at 2.63 to 3.00 Å and 1 Mg at 2.68 Å (2 atoms of Cu have moved up to 2.2 Å). Form B, which is 0.11 eV higher, is at (0.21, 0.44, 0.34), with 3 Cu at 2.38 to 2.71 Å and 8 Pd at 2.60 to 2.95 Å (2 atoms of Cu have moved up to 2.1 Å). Form C, which is 0.05 eV higher, is a pair of Pd atoms 3.85 Å apart that share one Pd1 site (1 atom of Cu has moved 1.9 Å). Form D, which is 0.15 eV lower, is a pair of Pd atoms 3.41 Å apart that share one Pd2 site (1 atom of Cu has moved 2.3 Å).", "Energies are counted from the interstitial's lowest form. The interstitial's lowest hops are one from form C to form B, in which 3 atoms move, but not in step, by 2.57, 2.54 and 0.90 Å, with its saddle at 0.48 eV (1.35 in the smaller cell); one from form A to form B, in which 2 atoms move together, by 2.60 and 2.55 Å, at 0.69 eV (1.42 in the smaller cell); one from form A to form A, in which 2 atoms move together, by 2.45 and 2.45 Å, at 0.99 eV (0.71 in the smaller cell); one from form A to form C, in which 2 atoms move together, by 2.55 and 0.90 Å, at 1.02 eV; one from form D to form B, of 1.08 Å, at 1.15 eV (0.97 in the smaller cell). Of 40 candidate hops, 16 were followed to a saddle.", "As the potential relaxes them, without DFT, the hops that it followed to a saddle cross the crystal along c at 1.02 eV, which fails a check and may be far off. That figure doesn't count as a value. Halfway along, and roughly relaxed by the potential in the smaller cell, 4 hops whose saddles weren't reached lie at 0.30 eV, 0.44 eV (though its saddle is probably over 0.48), 0.59 eV and 0.60 eV. The search broke down there, so that is no result. Their bands had their highest images at 1.54 eV, 1.21 eV, 1.21 eV and 1.48 eV when given up, which is no result either. Every barrier, place, length and energy here, but the perfect crystal's, comes from structures that the learned potential relaxed and DFT didn't."]}, "run_times": {"this_property": ["The learned potential PET-MAD, relaxations and nudged elastic bands for an interstitial's hops, then single points of the smaller cell in PET-OMat (73 atoms, at least 16 paths, minima and saddles relaxed again with 289 atoms): 4.0 h on 16 vCPUs (AMD EPYC)."]}}